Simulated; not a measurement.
{"material": "amorphous SiO₂/largely crystalline HfO₂ with an oxide layer of 75% Li and 25% Y", "family": "dipole layers between amorphous silica and largely crystalline hafnia", "design": {"dopant": "Y", "codopant": "Li", "share": 75}, "added_cations_1e14_per_cm2": {"Li": 5.44, "Y": 1.81}, "method": "Learned potentials made this structure. NEP89 quenched the two films, and PET-MAD relaxed them, and then, with every mass set to 25 u, melted the middle of the stack at 5000 K, held it at 3200 K for 4.5 ps, cooled it to 1400 K in 9 ps and then to 100 K, and relaxed it. r²SCAN at 500 eV (PAW, Γ point, dipole correction) then relaxed it for up to 12 steps, towards 0.12 eV/Å. Atoms tagged 0 stayed where the potentials put them, and those tagged 2 moved as one body. The undoped stacks' and crystalline oxides' values were calculated beforehand in the DFT code, with the same PAW files. A threshold shift is the vacuum step of a blank, which is the same stack with a layer of HfO₂, less this stack's.", "check_against_measurements": "This method missed its check: for six elements, differences between mean shifts were 0.32 V off, where 0.25 was allowed and predicting no change gives 0.44. That supports a large change's direction, and not its size. The other quantities are unchecked. No measured shift was compared for Li. Measured with Y alone, in other stacks: −0.14 V for 0.1 nm of its oxide, and −0.22 V for 0.7 nm (Zheng et al., IEEE Transactions on Electron Devices, 2022).", "limits": "There is no silicon channel, gate metal or fixed charge, and the layer was put at the interface by hand. The potentials have no explicit long-range electrostatics. PET-MAD's energies favour large dipoles more than r²SCAN's do, so it probably exaggerates differences between layers. The slab's free faces can set its gap. The melt's height is fixed by an assumed volume for each oxide, which the added thickness mostly repeats.", "note": "This is one small glass. Its step scatters from glass to glass by 0.6 to 1.2 V, depending on the layer, so only the mean of many is a prediction. A state's shares are as the DFT code divides it among the atoms, and another division would give other shares.", "zero_of_the_shifts": "The blank only adds HfO₂ to HfO₂, which should shift nothing, yet its vacuum step lies 0.26 ± 0.05 V from that of the stack with no layer, for an unknown cause. So the zero of these shifts is unsure by about that much, and those from the blank were mostly more negative than the measured ones.", "threshold_shift_of_all_cells_V": {"mean": -0.751, "standard_error": 0.082, "cells": 127, "mean_from_the_stack_with_no_layer": -0.49}, "r2SCAN": {"vacuum_step_hafnia_less_silica_eV": -1.6, "slab_gap_eV": 3.804, "highest_filled_state_shares": {"O": 0.92, "Si": 0.03, "Hf": 0.02, "Y": 0.0, "Li": 0.02}, "lowest_empty_state_shares": {"O": 0.39, "Si": 0.0, "Hf": 0.61, "Y": 0.0, "Li": 0.0}, "threshold_shift_V": 0.218, "largest_force_left_eV_per_angstrom": 0.102, "dopants": {"Li": {"effective_coordination_number": 3.13, "oxygen_bond_angstrom": 1.976, "share_of_its_oxygens_on_Si": 0.56, "share_of_its_oxygens_on_Hf": 0.44}, "Y": {"effective_coordination_number": 4.67, "oxygen_bond_angstrom": 2.214, "share_of_its_oxygens_on_Si": 0.56, "share_of_its_oxygens_on_Hf": 0.44}}, "Si_O_Si_bridges": 45, "oxygens_on_one_Si": 6, "O_O_bonds": 0}, "structure_from_the_learned_potentials": {"cell_angstrom": [10.5, 10.5, 28.0], "elements": "O O O O O O O O Si O Si O O O Si O Si O O Si O Si O O Si Si Si O O O Si O O O Si O Si O O O Si O O O O O O O O Si Si Si Si O Si O O O O Si O O Si O Si O Si O O O Si Si Hf O O Hf Hf O O O O Hf O O O O O Hf O Hf O O O O Hf O O Hf O Hf O Hf O O O O O O Hf O O O O Hf Hf Hf O Hf O O Hf O O O Hf O Hf O O O Hf Hf O O Hf O Hf O O O Hf O Hf O O O Y Li O Li Li Y Li Li O O Li O", "tags": "00101010110110110010100000011110010101010110100010100010111100111010101121212222121221211112112121121212221122221211212211212212212211211112121111111111111111", "positions_angstrom": [[5.346, 7.885, 5.6], [6.791, 5.822, 6.001], [7.659, 8.699, 12.246], [0.037, 2.566, 6.816], [6.841, 6.277, 12.17], [3.437, 4.273, 8.235], [7.218, 3.744, 12.18], [1.665, 0.792, 5.848], [3.38, 8.072, 13.122], [7.763, 1.755, 10.493], [1.586, 2.216, 6.61], [7.135, 4.917, 9.859], [1.721, 10.209, 10.098], [2.336, 8.826, 7.346], [8.332, 0.672, 9.448], [2.008, 3.394, 10.32], [7.77, 0.373, 6.449], [4.191, 5.452, 5.976], [4.865, 4.857, 11.62], [1.474, 7.513, 7.823], [5.773, 1.604, 12.074], [8.383, 5.905, 6.27], [7.542, 0.557, 8.044], [5.347, 9.317, 7.796], [9.937, 8.491, 6.06], [5.214, 8.133, 8.911], [2.143, 9.734, 5.985], [0.833, 6.097, 11.812], [5.015, 8.083, 12.602], [6.185, 7.923, 10.176], [0.398, 0.418, 10.723], [5.153, 6.782, 7.996], [8.458, 3.424, 8.136], [4.239, 10.368, 10.898], [2.932, 2.97, 9.05], [3.713, 8.312, 9.526], [5.375, 6.476, 6.399], [0.564, 7.58, 15.034], [8.534, 5.994, 7.895], [2.528, 8.462, 11.798], [9.028, 3.075, 6.638], [8.28, 1.593, 13.202], [9.87, 5.066, 9.861], [8.937, 9.77, 6.15], [9.448, 7.502, 10.633], [9.098, 7.178, 5.524], [3.725, 9.862, 5.544], [1.899, 6.135, 7.043], [9.972, 0.865, 9.458], [8.52, 4.809, 9.006], [6.378, 7.806, 11.785], [2.922, 4.879, 6.804], [5.168, 9.394, 6.168], [10.449, 7.977, 7.515], [8.86, 8.886, 11.148], [0.84, 8.941, 5.281], [8.138, 9.655, 9.949], [0.72, 1.637, 11.733], [10.044, 9.878, 11.701], [1.903, 2.761, 11.866], [6.382, 10.398, 5.735], [2.355, 1.893, 7.996], [3.028, 9.348, 10.557], [4.242, 2.252, 9.778], [7.347, 2.112, 12.051], [8.192, 1.866, 5.941], [4.432, 1.451, 11.189], [2.261, 3.598, 6.012], [1.288, 7.027, 9.382], [8.988, 4.465, 5.786], [0.151, 6.415, 10.426], [6.44, 4.877, 11.32], [3.93, 2.366, 22.294], [1.298, 2.372, 17.048], [2.641, 4.119, 22.664], [5.836, 7.596, 17.028], [1.264, 4.118, 21.194], [0.142, 9.368, 20.897], [7.922, 5.861, 20.703], [7.916, 9.363, 20.703], [3.13, 6.486, 13.46], [3.926, 9.366, 22.294], [5.553, 7.409, 15.152], [5.395, 5.867, 20.896], [5.081, 7.616, 22.715], [6.689, 4.156, 19.057], [2.668, 9.366, 20.711], [5.518, 4.241, 17.161], [10.407, 0.347, 15.154], [0.041, 4.099, 17.07], [9.206, 0.704, 18.667], [7.886, 7.615, 22.655], [6.716, 0.582, 19.067], [10.21, 4.359, 15.188], [1.264, 7.619, 21.196], [7.096, 7.602, 18.953], [2.636, 0.616, 22.665], [2.768, 9.538, 18.53], [1.848, 7.599, 18.858], [3.932, 5.866, 22.292], [1.624, 9.523, 16.929], [6.515, 4.118, 21.189], [9.681, 9.001, 17.532], [10.327, 7.619, 22.719], [5.082, 4.117, 22.716], [2.638, 7.619, 22.667], [4.52, 6.191, 17.743], [1.441, 4.137, 19.083], [9.175, 9.366, 22.286], [2.672, 5.87, 20.71], [0.144, 2.368, 20.898], [5.391, 9.368, 20.899], [3.838, 3.818, 18.194], [9.177, 2.367, 22.287], [5.497, 0.461, 17.167], [0.057, 0.619, 17.015], [5.078, 0.618, 22.718], [2.525, 2.35, 18.611], [7.885, 0.619, 22.652], [10.325, 0.617, 22.716], [0.541, 7.609, 16.938], [6.401, 2.376, 17.187], [7.888, 4.12, 22.664], [6.921, 9.442, 16.951], [6.508, 0.618, 21.186], [7.919, 2.375, 20.703], [8.087, 9.507, 18.6], [0.147, 5.869, 20.903], [10.329, 4.116, 22.718], [3.852, 0.876, 18.29], [1.262, 0.618, 21.194], [9.176, 5.865, 22.289], [1.436, 0.588, 19.086], [1.648, 5.664, 16.868], [6.511, 7.618, 21.186], [6.946, 5.735, 16.953], [2.756, 5.679, 18.509], [4.989, 0.698, 15.381], [9.238, 2.362, 16.788], [2.67, 2.364, 20.712], [8.088, 5.711, 18.612], [5.392, 2.368, 20.898], [8.015, 2.348, 18.481], [9.205, 4.001, 18.691], [3.264, 1.922, 12.207], [9.718, 6.193, 17.58], [0.952, 5.678, 13.958], [4.691, 2.223, 14.417], [1.816, 3.897, 12.941], [1.442, 9.499, 14.88], [4.911, 9.535, 14.595], [5.147, 5.709, 13.877], [2.806, 5.346, 11.678], [9.532, 0.291, 13.541], [5.016, 4.092, 15.259], [3.166, 9.112, 14.26], [9.232, 2.523, 14.771], [4.482, 8.999, 17.666]]}, "structure_after_r2SCAN": {"cell_angstrom": [10.5, 10.5, 28.0], "elements": "O O O O O O O O Si O Si O O O Si O Si O O Si O Si O O Si Si Si O O O Si O O O Si O Si O O O Si O O O O O O O O Si Si Si Si O Si O O O O Si O O Si O Si O Si O O O Si Si Hf O O Hf Hf O O O O Hf O O O O O Hf O Hf O O O O Hf O O Hf O Hf O Hf O O O O O O Hf O O O O Hf Hf Hf O Hf O O Hf O O O Hf O Hf O O O Hf Hf O O Hf O Hf O O O Hf O Hf O O O Y Li O Li Li Y Li Li O O Li O", "tags": "00101010110110110010100000011110010101010110100010100010111100111010101121212222121221211112112121121212221122221211212211212212212211211112121111111111111111", "positions_angstrom": [[5.346, 7.885, 5.6], [6.791, 5.822, 6.001], [7.674, 8.648, 12.212], [0.037, 2.566, 6.816], [6.827, 6.217, 12.146], [3.437, 4.273, 8.235], [7.295, 3.695, 12.13], [1.665, 0.792, 5.848], [3.395, 7.968, 13.079], [7.733, 1.632, 10.5], [1.586, 2.216, 6.61], [7.135, 4.906, 9.834], [1.754, 10.22, 10.114], [2.336, 8.826, 7.346], [8.344, 0.595, 9.435], [2.01, 3.372, 10.324], [7.77, 0.373, 6.449], [4.191, 5.452, 5.976], [4.898, 4.729, 11.583], [1.474, 7.513, 7.823], [5.741, 1.638, 12.092], [8.383, 5.905, 6.27], [7.542, 0.557, 8.044], [5.347, 9.317, 7.796], [9.937, 8.491, 6.06], [5.214, 8.133, 8.911], [2.143, 9.734, 5.985], [0.901, 5.989, 11.762], [5.02, 8.06, 12.556], [6.197, 7.891, 10.16], [0.396, 0.381, 10.713], [5.153, 6.782, 7.996], [8.458, 3.424, 8.136], [4.318, 10.331, 10.835], [2.932, 2.97, 9.05], [3.71, 8.287, 9.522], [5.375, 6.476, 6.399], [0.588, 7.421, 14.93], [8.534, 5.994, 7.895], [2.535, 8.467, 11.798], [9.028, 3.075, 6.638], [8.244, 1.499, 13.202], [9.893, 5.016, 9.832], [8.937, 9.77, 6.15], [9.463, 7.407, 10.667], [9.098, 7.178, 5.524], [3.725, 9.862, 5.544], [1.899, 6.135, 7.043], [9.974, 0.819, 9.443], [8.52, 4.809, 9.006], [6.387, 7.751, 11.765], [2.922, 4.879, 6.804], [5.168, 9.394, 6.168], [10.449, 7.977, 7.515], [8.877, 8.81, 11.111], [0.84, 8.941, 5.281], [8.189, 9.551, 9.873], [0.664, 1.622, 11.71], [10.044, 9.821, 11.668], [1.898, 2.681, 11.843], [6.382, 10.398, 5.735], [2.355, 1.893, 7.996], [3.058, 9.34, 10.556], [4.25, 2.245, 9.757], [7.347, 2.055, 12.04], [8.192, 1.866, 5.941], [4.44, 1.416, 11.147], [2.261, 3.598, 6.012], [1.287, 7.017, 9.376], [8.988, 4.465, 5.786], [0.182, 6.351, 10.409], [6.467, 4.814, 11.293], [4.053, 2.12, 22.132], [1.394, 2.138, 16.889], [2.764, 3.873, 22.502], [5.94, 7.36, 16.882], [1.387, 3.872, 21.032], [0.265, 9.122, 20.735], [8.045, 5.615, 20.541], [8.039, 9.117, 20.541], [3.156, 6.372, 13.352], [4.05, 9.12, 22.132], [5.636, 7.208, 15.012], [5.518, 5.621, 20.734], [5.204, 7.37, 22.553], [6.788, 3.915, 18.899], [2.791, 9.12, 20.549], [5.619, 4.003, 17.014], [10.43, 0.095, 15.038], [0.129, 3.864, 16.945], [9.29, 0.468, 18.51], [8.009, 7.369, 22.493], [6.805, 0.34, 18.906], [10.226, 4.178, 15.088], [1.386, 7.373, 21.034], [7.188, 7.358, 18.803], [2.758, 0.37, 22.503], [2.876, 9.313, 18.363], [1.965, 7.358, 18.694], [4.055, 5.62, 22.13], [1.707, 9.3, 16.796], [6.638, 3.872, 21.027], [9.777, 8.758, 17.422], [10.45, 7.373, 22.557], [5.206, 3.871, 22.554], [2.761, 7.373, 22.505], [4.617, 5.948, 17.57], [1.537, 3.902, 18.913], [9.298, 9.12, 22.124], [2.795, 5.624, 20.548], [0.268, 2.122, 20.736], [5.514, 9.122, 20.737], [3.93, 3.584, 18.03], [9.3, 2.121, 22.125], [5.61, 0.218, 16.984], [0.144, 0.392, 16.882], [5.201, 0.371, 22.556], [2.627, 2.111, 18.441], [8.008, 0.373, 22.49], [10.448, 0.371, 22.554], [0.638, 7.397, 16.827], [6.494, 2.137, 17.03], [8.011, 3.874, 22.502], [7.032, 9.192, 16.794], [6.631, 0.372, 21.024], [8.042, 2.129, 20.541], [8.172, 9.267, 18.446], [0.27, 5.623, 20.741], [10.452, 3.87, 22.556], [3.933, 0.645, 18.058], [1.385, 0.372, 21.032], [9.3, 5.619, 22.127], [1.543, 0.359, 18.937], [1.756, 5.441, 16.679], [6.634, 7.372, 21.024], [7.051, 5.495, 16.794], [2.854, 5.437, 18.33], [5.196, 0.432, 15.178], [9.331, 2.143, 16.654], [2.793, 2.118, 20.55], [8.186, 5.476, 18.454], [5.515, 2.122, 20.736], [8.101, 2.113, 18.325], [9.296, 3.765, 18.553], [3.215, 1.772, 12.133], [9.837, 5.959, 17.474], [0.964, 5.531, 13.901], [4.956, 1.984, 14.234], [1.89, 3.792, 12.943], [1.442, 9.299, 14.758], [5.023, 9.259, 14.455], [5.123, 5.505, 13.801], [2.817, 5.242, 11.609], [9.38, 0.076, 13.539], [5.102, 3.845, 15.124], [3.212, 8.933, 14.284], [9.254, 2.407, 14.669], [4.586, 8.761, 17.512]]}, "run_times": ["melt and quench of 2 cells with the learned potential PET-MAD, 64 runs (158 atoms): 1,985 to 5,179 s each on 4 vCPUs (AMD EPYC, Intel Xeon).", "r²SCAN relaxation, 127 runs (158 atoms): 90 to 595 s each on 16 vCPUs (AMD EPYC, Intel Xeon).", "HSE06 single point, 4 runs (158 atoms): 403 to 1,016 s each on 16 vCPUs (AMD EPYC, Intel Xeon)."]}